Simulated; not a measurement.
{"formula": "LiTiCoGe", "space_group": "F-43m", "property": "effective masses", "method": {"name": "r²SCAN without spin–orbit coupling or phonons, as the bare bands' conductivity masses, averaged over each edge's carriers at 300 K", "program": "Our DFT code and BoltzTraP2 26.3.1"}, "notes": ["The distance to the next band is the least at one k-point, among the states within 0.1 eV of the edge.", "Spin–orbit coupling splits a degenerate valence top, and in our tests on nine cubic crystals made the holes' density-of-states mass 1.8 times lighter.", "The remaining notes are on the crystal's structure and ground state.", "In an intermetallic compound, boride, carbide or silicide of a transition metal, the gap in r²SCAN can be too wide as well as too narrow."], "caution": "Some of these results are doubtful; see the notes after them.", "structure": {"cell": {"a": 5.785}, "sites": [["Li", "4a", 0, 0, 0], ["Ti", "4c", 0.25, 0.25, 0.25], ["Co", "4b", 0.5, 0.5, 0.5], ["Ge", "4d", 0.75, 0.75, 0.75]], "relaxed_in": "r²SCAN", "starting_structure": "a calculated one from the Open Quantum Materials Database"}, "values": {"electron_mass_mₑ": 4.8, "electron_density_of_states_mass_mₑ": 12, "effective_density_of_conduction_states_at_300_K_per_cm3": 1.1e+21, "conduction_bottom_at": "X", "distance_to_the_next_conduction_band_eV": 0.18, "hole_mass_mₑ": 1.4, "hole_density_of_states_mass_mₑ": 5.8, "effective_density_of_valence_states_at_300_K_per_cm3": 3.5e+20, "valence_top_at": "L", "distance_to_the_next_valence_band_eV": 0.0}, "ground_state": {"method": "r²SCAN", "program": "our DFT code", "energy_above_hull_meV_per_atom": 0, "magnetic_order": "none"}, "repeats": [{"of": "a calculation of effective masses", "report": ["Carrier masses, on the structure that our DFT code relaxed, by BoltzTraP2 on VASP's bands in r²SCAN without spin–orbit coupling, whose gap is 1.41 eV. They are averaged over the carriers in all of a band edge's valleys at 300 K, with one relaxation time.", "Electrons, whose edge lies at X: 4.79 mₑ in all directions. Their density-of-states mass, with all bands and valleys, is 12.0 mₑ. At the edge's own wavevector, the next band lies 0.19 eV higher. Among the states within 0.1 eV of the edge, that vertical distance is no smaller.", "Holes, whose edge lies at L: 1.41 mₑ in all directions. Their density-of-states mass, with all bands and valleys, is 5.82 mₑ. Two bands meet at the edge, to within 5 meV.", "Each run chooses its own uniform k-mesh, which here has 1,024 points, so part of any difference from another run may be the mesh's."], "run_times": {"this_calculation": ["BoltzTraP2, band interpolation and Boltzmann transport (4 atoms, 5 bands, 520 irreducible k-points): 66 s on 4 vCPUs (AMD EPYC)."]}}], "notes_on_the_results": {"notes": ["Two bands meet at the valence top, to within 5 meV."], "on_the_method": {"known_error": "We have no test on bands as narrow as its electrons', whose masses depend strongly on the functional, and whose real carriers often hop as small polarons."}}, "run_times": {"this_property": ["Our DFT code, r²SCAN single point with band energies, 6 runs (4 atoms, 6×6×6 k-mesh): from 4 s (bands at 11 k-points) to 14 s (bands at 320 k-points) on 4 vCPUs, summing to 50 s.", "BoltzTraP2, band interpolation and Boltzmann transport (4 atoms, 5 bands, 511 irreducible k-points): 51 s on 4 vCPUs (AMD EPYC).", "Together these used 6.7 vCPU-minutes."]}}